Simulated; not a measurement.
{"formula": "KBe2(BO3)F2", "space_group": "R32", "property": "Seebeck coefficient against doping and temperature", "of": {"carriers": "holes"}, "method": {"name": "Boltzmann equation at a constant relaxation time, on r²SCAN's bands with spin–orbit coupling", "program": "The DFT code and BoltzTraP2 26.3.1", "known_error": "In our only tests with gaps over 1 eV in r²SCAN, on three oxides and TiCoSb, whose gaps reach 2.2 eV, it fell short of all 14 measured coefficients, typically by a third."}, "notes": ["BoltzTraP2 interpolated the bands from 93 k-points that symmetry leaves distinct, and misses further points near the edges by about 1 meV.", "Each mass is that of one parabolic band with as many holes and the same conductivity or Seebeck coefficient.", "While one sign of carrier conducts, the coefficient depends on how the relaxation time changes with energy, and not on its length. The second set of values has scattering in proportion to the density of states, which in doped crystals missed measurements by more, nearly always falling short, and sometimes had the wrong sign.", "Doping only moves the Fermi level in the static crystal's bands, which is crude at 10²¹ per cm³. Phonon drag and polarons are left out, and whether the crystal can be so doped or so heated isn't calculated.", "The remaining notes are on the crystal's structure and ground state.", "The gap in r²SCAN is typically 20 to 30% too narrow, by our tests."], "caution": "Some of these results are doubtful; see the notes after them.", "structure": {"cell": {"a": 4.425, "c": 18.535}, "sites": [["K", "3a", 0, 0, 0], ["Be", "6c", 0, 0, 0.1976], ["B", "3b", 0, 0, 0.5], ["O", "9e", 0.6906, 0, 0.5], ["F", "6c", 0, 0, 0.2797]], "relaxed_in": "r²SCAN", "starting_structure": "a measured one from the Crystallography Open Database"}, "values": {"net_doping_per_cm3": [1e+18, 1e+19, 1e+20, 1e+21], "seebeck_coefficient_microvolt_per_K": {"300 K": [728, 529, 332, 139], "600 K": [795, 597, 398, 203], "900 K": [840, 642, 444, 248]}, "seebeck_coefficient_with_scattering_by_density_of_states_microvolt_per_K": {"300 K": [685, 487, 293, 113], "600 K": [757, 558, 360, 164], "900 K": [800, 602, 404, 207]}, "seebeck_coefficient_by_axis_microvolt_per_K": {"a": {"300 K": [728, 530, 332, 138], "600 K": [794, 595, 397, 202], "900 K": [838, 640, 441, 245]}, "c": {"300 K": [696, 499, 308, 170], "600 K": [906, 708, 512, 330], "900 K": [947, 748, 550, 352]}}, "conductivity_over_relaxation_time_1e18_per_ohm_m_s": {"300 K": [0.008, 0.08, 0.8, 7.5], "600 K": [0.0062, 0.061, 0.61, 5.7], "900 K": [0.0046, 0.046, 0.46, 4.3]}, "conductivity_over_relaxation_time_by_axis_1e18_per_ohm_m_s": {"a": {"300 K": [0.012, 0.12, 1.2, 11], "600 K": [0.0091, 0.091, 0.91, 8.4], "900 K": [0.0068, 0.068, 0.67, 6.3]}, "c": {"300 K": [0.00019, 0.0019, 0.018, 0.14], "600 K": [0.00021, 0.0021, 0.021, 0.22], "900 K": [0.00027, 0.0027, 0.027, 0.28]}}, "fermi_level_below_the_valence_band_top_eV": {"300 K": [-0.16, -0.1, -0.04, 0.04], "600 K": [-0.37, -0.25, -0.13, 0.0], "900 K": [-0.61, -0.43, -0.25, -0.06]}, "conductivity_mass_in_electron_masses": {"300 K": [3.5, 3.5, 3.5, 3.8], "600 K": [4.6, 4.6, 4.6, 5.0], "900 K": [6.1, 6.1, 6.2, 6.5]}, "seebeck_mass_in_electron_masses": {"300 K": [6.1, 6.1, 6.1, 5.5], "600 K": [5.2, 5.2, 5.1, 4.9], "900 K": [4.9, 4.9, 4.9, 4.8]}, "highest_power_factor_over_relaxation_time_1e10_W_per_m_K2_s": {"300 K": 15, "600 K": 23, "900 K": 26}, "doping_at_that_power_factor_per_cm3": {"300 K": 7e+20, "600 K": 1e+21, "900 K": 1e+21}, "seebeck_coefficient_at_that_power_factor_microvolt_per_K": {"300 K": 173, "600 K": 203, "900 K": 248}, "gap_of_these_bands_eV": 6.94}, "ground_state": {"method": "r²SCAN", "program": "dft", "energy_above_hull_meV_per_atom": 0, "magnetic_order": "none"}, "notes_on_the_results": {"notes": ["The bands have a gap of 6.94 eV, against a gap of 6.95 eV without spin–orbit coupling.", "Within 0.3 eV of their top, the valence bands have maxima at Γ (one valley, shared by 2 bands).", "The values without an axis are for grains of all orientations side by side. It can conduct under 5% as well along c as it does at best, so the coefficient there is of little use.", "The highest power factor is sought among the dopings of 10¹⁷ to 10²¹ per cm³ that give the coefficient the carriers' own sign, and leave the Fermi level within 0.5 eV of the gap. At 600 and 900 K it is still rising at one of those limits."]}, "run_times": {"this_property": ["r²SCAN+SOC single point with band energies, 2 runs (9 atoms, 108 k-points): 8 s (bands at 48 k-points) and 8 s (bands at 55 k-points) on 16 vCPUs (AMD EPYC).", "r²SCAN+SOC single point with band energies (9 atoms, 108 k-points, bands at 18 k-points): 12 s on 4 vCPUs (AMD EPYC).", "BoltzTraP2, band interpolation and Boltzmann transport (9 atoms, 12 bands, 93 irreducible k-points): 8 s on 4 vCPUs (Intel Xeon).", "BoltzTraP2, band interpolation and search for valleys (9 atoms, 12 bands, 93 irreducible k-points): 3 s on 4 vCPUs (AMD EPYC).", "Together these used 5.8 vCPU-minutes."]}}